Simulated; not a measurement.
{"conductor": "RhAl (CsCl type)", "boundary": "Σ3 (110)/(114)[1-10] asymmetric tilt boundary", "disorientation_deg": 60.0, "series": ["The resistance of grain boundaries in RhAl (CsCl type): the misorientation of the (111) twin, on other planes through [1-10]", "The resistance of the Σ3 (110)/(114)[1-10] asymmetric tilt boundary in cubic conductors"], "method": "Landauer transmission at zero bias between two semi-infinite perfect crystals, from plane-wave PAW DFT in our DFT code, in r²SCAN, PBEsol and LAK (the meta-GGA of Lebeda, Aschebrock and Kümmel), all on one structure. The junction's potential comes from a slab of 140 atoms, with about 15 Å or more of each crystal, k-points that span 38 Å or more, a Gaussian smearing of 0.1 eV and no search for lower electronic states. The program then solved that slab again with Fermi–Dirac occupations at 300 K, on k-points that it chose for an error of 1% in the resistance (196 inequivalent ones in r²SCAN, where the table of runs counts the first run's). Each crystal's potential comes from a bulk run of its own. The plane waves fade out smoothly around 450 eV in r²SCAN, 360 eV in PBEsol and 570 eV in LAK. The conductance per area, G, is averaged over the electrons' energies at 300 K, with the atoms at rest, and is summed over 686 inequivalent k-points in r²SCAN, which the program refined. With G₁ and G₂ the perfect crystals' ballistic conductances, the specific resistance is 1/G − (1/G₁ + 1/G₂)/2, a formula that takes the arriving electrons' directions to be randomised. 1 fΩ m² is 10⁻¹⁵ Ω m².", "structure_found_by": "The clean boundary is flat, ordered and at 0 K. 340 trials on interatomic potentials, ranked by the learned potential PET-MAD, proposed its forms, at the crystal's own composition. r²SCAN relaxed the best in a periodic bicrystal, whose boundaries are about 14 Å apart, and this is the lowest that ended soundly, or the simplest that ties with it. It was then set between two perfect crystals at r²SCAN's lattice, which were held at the offset of that bicrystal's grains, and r²SCAN relaxed the 20 Å between them again, in a slab with about 7 Å or more of each.", "tests": "On 15 ordered grain boundaries in 11 conductors, 25 Å of each crystal in the slab changed the resistance by at most 0.5%. Relaxing a region about 10 Å thicker around each of those boundaries changed its resistance by at most 2%. As a second code, SIESTA with TBtrans repeated 200 of our smaller ordered boundaries in PBEsol, on the same structures and by the same formula. Of those, 95 had a guest, and 183 were drawn at random. It gave no result on 2 more. Our DFT code's whole resistance differed from SIESTA's by a median 1.3%, and by at most 20%.", "lab_check": "We found no usable measurement of the resistance of a boundary or fault in such a compound. On elemental metals' clean boundaries this method missed its lab check, as in earlier studies, since real polycrystals resisted up to several times as much.", "results": {"r²SCAN": {"specific_resistance_fOhm_m2": 4.26, "conductance_per_fOhm_m2": 0.152, "perfect_crystal's_ballistic_conductance_per_fOhm_m2": {"lower grain": 0.413, "upper grain": 0.451}, "percent_of_channels_reflected": {"lower grain": 63.2, "upper grain": 66.3}, "percent_that_must_reflect_for_want_of_a_channel_at_the_same_wavevector_of_this_cell": {"lower grain": 11.0, "upper grain": 18.0}, "program's_estimate_of_the_k_sum's_error_in_the_conductance_percent": 0.7}, "PBEsol": {"specific_resistance_fOhm_m2": 4.13, "conductance_per_fOhm_m2": 0.1562, "perfect_crystal's_ballistic_conductance_per_fOhm_m2": {"lower grain": 0.422, "upper grain": 0.461}, "percent_of_channels_reflected": {"lower grain": 63.0, "upper grain": 66.1}, "percent_that_must_reflect_for_want_of_a_channel_at_the_same_wavevector_of_this_cell": {"lower grain": 12.0, "upper grain": 19.0}, "program's_estimate_of_the_k_sum's_error_in_the_conductance_percent": 0.7}, "LAK": {"specific_resistance_fOhm_m2": 4.46, "conductance_per_fOhm_m2": 0.1458, "perfect_crystal's_ballistic_conductance_per_fOhm_m2": {"lower grain": 0.399, "upper grain": 0.435}, "percent_of_channels_reflected": {"lower grain": 63.4, "upper grain": 66.5}, "percent_that_must_reflect_for_want_of_a_channel_at_the_same_wavevector_of_this_cell": {"lower grain": 11.0, "upper grain": 18.0}, "program's_estimate_of_the_k_sum's_error_in_the_conductance_percent": 0.7}}, "range_across_methods_as_percent_of_their_mean": 7.5, "resistivity_that_one_such_boundary_across_a_line_every_10_nm_would_add_uOhm_cm": {"r²SCAN": 42.6, "PBEsol": 41.3, "LAK": 44.6}, "copper_calculated_likewise": {"boundary": "Σ5 (210)[001] symmetric tilt boundary", "specific_resistance_fOhm_m2": {"r²SCAN": 0.142, "PBEsol": 0.14, "LAK": 0.146}, "this_boundary's_over_that": {"r²SCAN": 30, "PBEsol": 29, "LAK": 31}}, "the_boundary": {"about": "In r²SCAN, for the clean boundary in the periodic bicrystal. A bond joins unlike atoms within 3.22 Å. An atom is disturbed if its neighbours lie, as a root mean square, over a tenth of the shortest bond from their places in either grain.", "lattice_constants_A": [2.979, 2.979, 2.979], "energy_J_m2": 1.448, "excess_volume_A3_per_A2": 0.42, "repeat's_area_A2": 37.6, "the_boundary's_plane_is": "no mirror or glide plane", "disturbed_atoms_per_nm2": 37.2, "net_bonds_missing_per_nm2": 18.6, "shortest_distances_A": {"bicrystal": {"Al–Al": 2.75, "Al–Rh": 2.43, "Rh–Rh": 2.86}, "bulk": {"Al–Al": 2.98, "Al–Rh": 2.58, "Rh–Rh": 2.98}}}, "its_electrons": {"method": "r²SCAN", "percent_reflected_at_0.15_eV_below_the_Fermi_level_at_it_and_0.15_eV_above": [61, 65, 69], "least_and_most_Bader_charge_e": {"between_the_crystals": {"Al": [1.86, 2.15], "Rh": [-2.64, -1.47]}, "in_the_lower_crystal": {"Al": 2.15, "Rh": -2.14}}}, "structure": {"repeat_in_the_plane_A": [[4.2123, 0.0, 0.0], [0.0, 8.9356, 0.0]], "lower_crystal": {"fills_the_heights_below_A": 3.255, "vectors_A": [[0.0, -2.9785, 0.0], [4.2123, 0.0, 0.0], [-2.1061, 0.0, 2.1061]], "atoms_A": [["Rh", 4.212, 7.446, 4.308], ["Al", 4.212, 5.957, 6.414]]}, "atoms_between_A": [["Al", 2.106, 5.957, 4.3], ["Al", 2.106, 2.978, 4.301], ["Al", 2.106, 0.001, 4.302], ["Rh", 0.0, 7.447, 4.311], ["Rh", 0.0, 4.468, 4.311], ["Rh", 0.0, 1.489, 4.311], ["Al", 0.0, 5.957, 6.414], ["Rh", 2.106, 7.447, 6.404], ["Al", 0.0, 0.003, 6.419], ["Rh", 2.106, 4.468, 6.403], ["Al", 0.0, 2.977, 6.419], ["Rh", 2.106, 1.489, 6.408], ["Rh", 0.0, 7.446, 8.5], ["Rh", 0.0, 4.47, 8.499], ["Rh", 0.0, 1.49, 8.51], ["Al", 2.106, 5.954, 8.522], ["Al", 2.106, 2.985, 8.525], ["Al", 2.106, -0.003, 8.531], ["Rh", 2.106, 4.474, 10.584], ["Rh", 2.106, 7.437, 10.591], ["Rh", 2.106, 1.491, 10.594], ["Al", 0.0, 2.976, 10.64], ["Al", 0.0, 5.984, 10.648], ["Al", 0.0, 8.916, 10.653], ["Rh", 0.0, 4.486, 12.634], ["Al", 2.106, 0.007, 12.659], ["Rh", 0.0, 7.451, 12.7], ["Rh", 0.0, 1.52, 12.701], ["Al", 2.106, 3.018, 12.8], ["Al", 2.106, 5.88, 12.924], ["Al", 0.0, 3.122, 14.675], ["Rh", 2.106, 7.591, 14.678], ["Al", 2.106, 1.132, 15.167], ["Rh", 0.0, 5.587, 15.271], ["Al", 0.0, 8.118, 15.829], ["Rh", 2.106, 3.561, 15.974], ["Al", 2.106, 6.063, 16.61], ["Rh", 0.0, 1.621, 16.677], ["Al", 0.0, 4.156, 17.332], ["Rh", 2.106, 8.616, 17.376], ["Al", 2.106, 2.16, 18.041], ["Rh", 0.0, 6.634, 18.069], ["Al", 0.0, 0.173, 18.746], ["Rh", 2.106, 4.653, 18.783], ["Al", 2.106, 7.137, 19.44], ["Rh", 0.0, 2.679, 19.486], ["Al", 0.0, 5.16, 20.157], ["Rh", 2.106, 0.689, 20.173], ["Al", 2.106, 3.174, 20.865], ["Rh", 0.0, 7.642, 20.876], ["Al", 0.0, 1.193, 21.565], ["Rh", 2.106, 5.664, 21.582], ["Al", 2.106, 8.145, 22.27], ["Rh", 0.0, 3.68, 22.283], ["Al", 0.0, 6.162, 22.977], ["Rh", 2.106, 1.693, 22.975]], "upper_crystal": {"fills_the_heights_above_A": 23.33, "vectors_A": [[-4.2123, 0.0, 0.0], [0.0, -8.9356, 0.0], [2.1061, -1.9857, 0.702]], "atoms_A": [["Rh", 2.106, 0.706, 20.17], ["Al", 2.106, -0.783, 22.277]]}}, "run_times": ["r²SCAN relaxation between two leads, in our DFT code (94 atoms): 12 s on one H200.", "r²SCAN transmission in our DFT code (140 atoms): 258 s on one H200.", "PBEsol transmission in our DFT code (140 atoms): 192 s on one H200.", "LAK transmission in our DFT code (140 atoms): 354 s on one H200."]}